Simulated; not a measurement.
{"material": "amorphous Hf₀.₉Ti₀.₁O₂ on monolayer MoS₂", "family": "amorphous insulators on monolayer channels", "design": {"channel": "MoS2", "host": "Hf", "guest": "Ti", "share": 0.1, "nitrogen": 0}, "what": "one periodic stack of amorphous Hf₀.₉Ti₀.₁O₂ and monolayer MoS₂, with two interfaces", "formula": "Hf33Mo12Ti4H8O78S24", "method": "A stack is periodic, with one perfect trigonal prismatic sheet of 12 formula units between the two faces of a film of the insulator. The film was melted and quenched alone by the learned potential PET-MAD, with every mass set to 25 u, and four hydrogens on each face, which extra anions balance (two H₂O in an oxide). Restraints kept it within 21 Å, the anions apart, and each hydrogen on an anion near its face. That potential, with D3's dispersion, laid the sheet on the film and set the stack's height. Then r²SCAN+rVV10 relaxed its atoms for up to about eight steps at Γ, and r²SCAN at one other k-point lined up the sheet and the film's middle by the potentials at their atoms. The insulator's edges are medians over 6 cells of the glass alone, which PET-MAD quenched and r²SCAN relaxed. They are from PBE0 with 1/ε∞ of exact exchange, in one snapshot of PET-MAD's zero-point and 300 K vibrations. The sheet is cut from the 2H crystal, as r²SCAN+rVV10 relaxes that. Its edges are the free sheet's in HSE06, each moved as spin–orbit coupling moves r²SCAN's. The code is our DFT code, but for the crystal, the spin–orbit shifts and the glass's ε∞, which are VASP's.", "check_against_measurements": {"summary": "This method failed its check, against 20 barriers for holes by photoemission on MoS₂ and WS₂ of one or more layers. A change of insulator was 1.31 eV off (root mean square), where 0.5 was allowed and predicting no change gives 1.28. The values were 1.0 eV off, and the worst, one each of TiO₂ and ZnO, 2.5 eV. Three changes of channel on silica were 0.95 eV off, against 0.57. Six conduction edges by internal photoemission were from 0.4 eV too low to 1.4 eV too high. These figures are from before hydrogen was tethered to the anions in the melt. The channel's gap, which the barrier for electrons subtracts, is unchecked, as are the density, the permittivity and the bonds.", "properties": {}}, "caveats": ["The barriers rest on the dipoles of the film's faces, which the potential and the assumed amount of hydrogen set, and the standard errors leave that out. The potential feels no long-range field, and nothing keeps a film unpolarised. So a stack's barriers are for the film's middle, between faces whose own can differ by 2 eV. An insulator that is grown on a sheet may meet it quite differently, and its screening of the sheet's gap isn't included.", "A stack has a gap if r²SCAN gives it over 0.3 eV at its one k-point. The others are averaged in, and the mean is unsound if they are the majority.", "By our own rule, a cell is partly crystallised if its cations' strongest Bragg peak is over half a perfect crystal's. Glassy ones have 0.15 to 0.4 of it, and some lie between.", "The hybrid's gaps of these glasses can miss those of real films by about 2 eV either way. Silica's is 9.9 eV against a measured 8.9 (Afanas'ev and Stesmans, 2000).", "The quick quench leaves defects in some films, such as molecules of water, or silicon with under four anions."], "against_photoemission": "This very pair wasn't compared. In the check's HfO₂ on multilayer MoS₂, the barrier for holes is 0.19 eV above the median of 2 series of measurements (whose values span 0.2 eV). This design may miss by another amount.", "this_stack": {"electron_barrier_ev": 2.279, "hole_barrier_ev": 1.458, "r2scan_gap_at_one_k_point_ev": 2.012}, "mean_of_all_stacks": {"electron_barrier_ev": 1.972, "hole_barrier_ev": 1.765, "percent_with_a_gap": 100.0}, "partly_crystallised": false, "strongest_bragg_peak_of_the_cations": 0.255, "closest_pair_across_without_hydrogen": {"atoms": "S–O", "angstrom": 2.67}, "hydrogens_on_no_anion": 0, "oxygens_with_two_or_more_hydrogens": 1, "quench_ps": 13.8, "structure_from_learned_potential": {"lattice_angstrom": [[11.0, 0.0, 0.0], [-5.5, 9.526, 0.0], [0.0, 0.0, 21.822]], "sites_fractional": [["Mo", 0.1535, 0.6322, 0.0903], ["S", 0.823, 0.3027, 0.0177], ["S", 0.8239, 0.3028, 0.1606], ["Mo", 0.3226, 0.9698, 0.0905], ["S", 0.9894, 0.6374, 0.0193], ["S", 0.9869, 0.635, 0.1607], ["Mo", 0.156, 0.1362, 0.0892], ["S", 0.8235, 0.8029, 0.0185], ["S", 0.8229, 0.8039, 0.161], ["Mo", 0.3218, 0.4683, 0.0892], ["S", 0.9894, 0.1357, 0.0178], ["S", 0.9901, 0.1365, 0.1605], ["Mo", 0.4913, 0.8016, 0.0904], ["S", 0.1558, 0.4689, 0.0177], ["S", 0.1557, 0.467, 0.1612], ["Mo", 0.4892, 0.3038, 0.0884], ["S", 0.157, 0.969, 0.0185], ["S", 0.1566, 0.9713, 0.1613], ["Mo", 0.6569, 0.6363, 0.0893], ["S", 0.3223, 0.3031, 0.0176], ["S", 0.3227, 0.303, 0.1602], ["Mo", 0.8238, 0.9696, 0.0894], ["S", 0.4891, 0.6365, 0.0187], ["S", 0.4894, 0.6336, 0.1605], ["Mo", 0.657, 0.1363, 0.0896], ["S", 0.3221, 0.8003, 0.0204], ["S", 0.3217, 0.7983, 0.1605], ["Mo", 0.8224, 0.4687, 0.0893], ["S", 0.4893, 0.1341, 0.0187], ["S", 0.4907, 0.1407, 0.1595], ["Mo", 0.9896, 0.8039, 0.0902], ["S", 0.6571, 0.4701, 0.0177], ["S", 0.6557, 0.4692, 0.1605], ["Mo", 0.9899, 0.3021, 0.0891], ["S", 0.6561, 0.9687, 0.0185], ["S", 0.6582, 0.97, 0.161], ["O", 0.4535, 0.2359, 0.6746], ["O", 0.4552, 0.982, 0.2622], ["Hf", 0.1796, 0.7873, 0.7166], ["O", 0.9529, 0.9263, 0.4751], ["O", 0.3346, 0.6825, 0.584], ["O", 0.4946, 0.1123, 0.7815], ["O", 0.9689, 0.3618, 0.5815], ["O", 0.1651, 0.0713, 0.8577], ["Hf", 0.93, 0.4296, 0.5031], ["O", 0.8807, 0.6796, 0.7985], ["O", 0.6099, 0.7681, 0.4241], ["O", 0.3395, 0.7722, 0.768], ["O", 0.2862, 0.3588, 0.8746], ["O", 0.9976, 0.0897, 0.7851], ["Hf", 0.7155, 0.035, 0.6216], ["O", 0.4173, 0.838, 0.4711], ["O", 0.9436, 0.59, 0.5571], ["O", 0.8264, 0.7636, 0.5833], ["O", 0.3478, 0.2687, 0.7821], ["O", 0.0755, 0.6009, 0.7809], ["O", 0.3499, 0.8932, 0.892], ["Hf", 0.9666, 0.9513, 0.6415], ["Ti", 0.1754, 0.2502, 0.811], ["O", 0.0973, 0.923, 0.5856], ["Hf", 0.7336, 0.82, 0.5094], ["O", 0.2131, 0.3423, 0.7199], ["Hf", 0.1956, 0.7068, 0.8561], ["O", 0.3608, 0.0585, 0.5525], ["Hf", 0.3658, 0.3994, 0.5257], ["O", 0.3257, 0.9045, 0.6502], ["O", 0.1411, 0.9596, 0.7074], ["Hf", 0.2157, 0.7401, 0.4297], ["Hf", 0.8148, 0.2655, 0.3641], ["O", 0.6019, 0.8512, 0.5642], ["Hf", 0.1471, 0.4115, 0.3884], ["O", 0.5758, 0.4915, 0.3759], ["Hf", 0.5939, 0.9545, 0.4241], ["Hf", 0.8772, 0.1834, 0.7607], ["O", 0.3091, 0.419, 0.331], ["Hf", 0.2856, 0.0653, 0.6358], ["Hf", 0.9887, 0.1244, 0.4814], ["Hf", 0.5517, 0.8094, 0.7677], ["O", 0.3909, 0.2563, 0.4652], ["Hf", 0.4869, 0.671, 0.6224], ["O", 0.5063, 0.3524, 0.5625], ["O", 0.1661, 0.8628, 0.8083], ["O", 0.2902, 0.6355, 0.3651], ["O", 0.5645, 0.5827, 0.8947], ["Hf", 0.1002, 0.2965, 0.6324], ["O", 0.197, 0.8017, 0.5139], ["O", 0.7703, 0.0135, 0.4661], ["Hf", 0.3401, 0.7828, 0.2903], ["O", 0.0092, 0.5742, 0.8907], ["O", 0.6537, 0.6999, 0.7852], ["O", 0.8349, 0.4371, 0.4057], ["Hf", 0.631, 0.2699, 0.7305], ["O", 0.84, 0.6935, 0.3183], ["O", 0.8665, 0.8412, 0.7153], ["O", 0.5749, 0.1374, 0.4281], ["O", 0.1441, 0.2751, 0.5338], ["O", 0.156, 0.1501, 0.635], ["O", 0.8751, 0.0213, 0.5673], ["O", 0.7187, 0.178, 0.6843], ["O", 0.0197, 0.7223, 0.4254], ["Hf", 0.7723, 0.6197, 0.7155], ["O", 0.4507, 0.22, 0.8966], ["O", 0.9365, 0.2731, 0.443], ["O", 0.506, 0.7349, 0.2952], ["O", 0.7081, 0.9995, 0.7789], ["O", 0.5968, 0.0785, 0.5621], ["O", 0.6028, 0.5722, 0.6545], ["O", 0.5484, 0.6016, 0.5404], ["O", 0.4131, 0.5975, 0.7172], ["Ti", 0.4954, 0.0879, 0.3288], ["O", 0.1635, 0.6123, 0.6724], ["Hf", 0.476, 0.6044, 0.373], ["O", 0.0701, 0.3406, 0.8083], ["O", 0.8269, 0.4635, 0.7381], ["O", 0.7264, 0.3748, 0.5163], ["Ti", 0.7366, 0.6755, 0.8556], ["O", 0.7423, 0.4523, 0.6412], ["Hf", 0.2002, 0.5208, 0.7493], ["O", 0.9975, 0.3527, 0.3257], ["Hf", 0.9489, 0.4963, 0.6538], ["O", 0.7959, 0.2909, 0.8097], ["O", 0.9125, 0.1102, 0.67], ["O", 0.3275, 0.4355, 0.616], ["Hf", 0.0029, 0.7855, 0.5183], ["O", 0.5456, 0.8145, 0.8703], ["O", 0.8757, 0.8525, 0.872], ["Hf", 0.3887, 0.875, 0.561], ["O", 0.7761, 0.6525, 0.4809], ["O", 0.593, 0.8605, 0.6745], ["Hf", 0.9968, 0.9046, 0.7962], ["O", 0.9773, 0.6891, 0.6783], ["Hf", 0.533, 0.2038, 0.5103], ["O", 0.2831, 0.5821, 0.8446], ["O", 0.1179, 0.5357, 0.4548], ["O", 0.349, 0.4777, 0.443], ["O", 0.1407, 0.7219, 0.2889], ["O", 0.3727, 0.8999, 0.367], ["Hf", 0.3446, 0.2856, 0.3816], ["O", 0.0039, 0.3656, 0.6992], ["Hf", 0.4859, 0.3901, 0.8546], ["O", 0.1369, 0.216, 0.4078], ["Ti", 0.876, 0.4856, 0.8278], ["O", 0.6655, 0.2734, 0.3058], ["Hf", 0.7998, 0.5946, 0.3967], ["O", 0.72, 0.4829, 0.8644], ["Hf", 0.4203, 0.3993, 0.7014], ["Hf", 0.3549, 0.0496, 0.8458], ["O", 0.5886, 0.4408, 0.7589], ["O", 0.3802, 0.16, 0.3306], ["Hf", 0.697, 0.5306, 0.5684], ["O", 0.676, 0.0577, 0.3442], ["H", 0.9319, 0.7652, 0.3053], ["H", 0.6489, 0.3496, 0.2968], ["H", 0.0595, 0.6661, 0.2637], ["H", 0.5888, 0.7802, 0.2697], ["H", 0.4856, 0.8494, 0.8873], ["H", 0.1341, 0.0693, 0.8993], ["H", 0.2709, 0.4977, 0.8673], ["H", 0.521, 0.7233, 0.8888]]}, "structure_after_r2scan": {"lattice_angstrom": [[11.0, 0.0, 0.0], [-5.5, 9.526, 0.0], [0.0, 0.0, 21.822]], "sites_fractional": [["Mo", 0.092, 0.5886, 0.0882], ["S", 0.7599, 0.2581, 0.0148], ["S", 0.7597, 0.256, 0.1582], ["Mo", 0.2609, 0.9242, 0.0878], ["S", 0.9262, 0.5901, 0.0166], ["S", 0.9252, 0.5894, 0.1598], ["Mo", 0.0939, 0.0903, 0.0864], ["S", 0.7621, 0.7564, 0.015], ["S", 0.7594, 0.7578, 0.1583], ["Mo", 0.2589, 0.4234, 0.086], ["S", 0.9281, 0.0913, 0.0143], ["S", 0.9271, 0.0901, 0.1576], ["Mo", 0.4281, 0.7564, 0.0866], ["S", 0.0923, 0.4248, 0.0148], ["S", 0.093, 0.4216, 0.1589], ["Mo", 0.4262, 0.2586, 0.0851], ["S", 0.0944, 0.9224, 0.0155], ["S", 0.0943, 0.9249, 0.1591], ["Mo", 0.5939, 0.5908, 0.0862], ["S", 0.2587, 0.2569, 0.0139], ["S", 0.26, 0.2576, 0.1576], ["Mo", 0.7615, 0.9239, 0.0855], ["S", 0.4267, 0.5902, 0.0145], ["S", 0.4264, 0.5884, 0.1575], ["Mo", 0.593, 0.091, 0.0862], ["S", 0.258, 0.7546, 0.0164], ["S", 0.2632, 0.7555, 0.1596], ["Mo", 0.7596, 0.4237, 0.0874], ["S", 0.4249, 0.0893, 0.0151], ["S", 0.4276, 0.0966, 0.1563], ["Mo", 0.9272, 0.7569, 0.0879], ["S", 0.5948, 0.4253, 0.0147], ["S", 0.5917, 0.4236, 0.1581], ["Mo", 0.9267, 0.2571, 0.0864], ["S", 0.5933, 0.9242, 0.0146], ["S", 0.5969, 0.9244, 0.1568], ["O", 0.4735, 0.2513, 0.6745], ["O", 0.4524, 0.9745, 0.2573], ["Hf", 0.1997, 0.8029, 0.7167], ["O", 0.9669, 0.9367, 0.4757], ["O", 0.3522, 0.6948, 0.5845], ["O", 0.5171, 0.1302, 0.78], ["O", 0.9899, 0.3784, 0.5838], ["O", 0.1888, 0.0878, 0.8589], ["Hf", 0.9495, 0.4448, 0.5061], ["O", 0.9044, 0.6985, 0.7989], ["O", 0.6191, 0.7723, 0.4232], ["O", 0.3604, 0.7876, 0.7683], ["O", 0.3135, 0.3788, 0.8754], ["O", 0.0216, 0.1072, 0.7857], ["Hf", 0.7344, 0.0495, 0.6233], ["O", 0.4327, 0.8518, 0.4713], ["O", 0.959, 0.6048, 0.5589], ["O", 0.8448, 0.7789, 0.5832], ["O", 0.3696, 0.2839, 0.7829], ["O", 0.0969, 0.6177, 0.7824], ["O", 0.3762, 0.9135, 0.8922], ["Hf", 0.9863, 0.9659, 0.6421], ["Ti", 0.1981, 0.2676, 0.8126], ["O", 0.1171, 0.9384, 0.5857], ["Hf", 0.7469, 0.8284, 0.5081], ["O", 0.2348, 0.3585, 0.7208], ["Hf", 0.2206, 0.7268, 0.8569], ["O", 0.3786, 0.0714, 0.5516], ["Hf", 0.3852, 0.4119, 0.5261], ["O", 0.3434, 0.9187, 0.6499], ["O", 0.1591, 0.9742, 0.7068], ["Hf", 0.2304, 0.7512, 0.4295], ["Hf", 0.8179, 0.2719, 0.3706], ["O", 0.6204, 0.8647, 0.564], ["Hf", 0.1576, 0.4183, 0.3899], ["O", 0.6056, 0.5131, 0.372], ["Hf", 0.6047, 0.9588, 0.4211], ["Hf", 0.9, 0.2, 0.7617], ["O", 0.3202, 0.418, 0.3326], ["Hf", 0.3052, 0.0805, 0.635], ["Hf", 0.999, 0.1339, 0.4845], ["Hf", 0.5731, 0.825, 0.7679], ["O", 0.4145, 0.2703, 0.4636], ["Hf", 0.5057, 0.6849, 0.6228], ["O", 0.525, 0.3649, 0.5629], ["O", 0.1906, 0.8813, 0.8081], ["O", 0.3034, 0.6389, 0.3648], ["O", 0.5882, 0.6017, 0.8957], ["Hf", 0.1216, 0.3123, 0.6336], ["O", 0.2134, 0.8113, 0.5145], ["O", 0.7845, 0.0192, 0.462], ["Hf", 0.3436, 0.7773, 0.2902], ["O", 0.0345, 0.5954, 0.8921], ["O", 0.6768, 0.7163, 0.7857], ["O", 0.8481, 0.4518, 0.4074], ["Hf", 0.6534, 0.2889, 0.7291], ["O", 0.88, 0.712, 0.3157], ["O", 0.8869, 0.8581, 0.716], ["O", 0.6155, 0.1552, 0.4331], ["O", 0.1625, 0.2887, 0.534], ["O", 0.177, 0.1657, 0.6349], ["O", 0.8914, 0.0372, 0.5675], ["O", 0.7435, 0.197, 0.6847], ["O", 0.0384, 0.7392, 0.4268], ["Hf", 0.7928, 0.6375, 0.717], ["O", 0.4779, 0.2384, 0.896], ["O", 0.9495, 0.2854, 0.4483], ["O", 0.5124, 0.7344, 0.2921], ["O", 0.7295, 0.0157, 0.778], ["O", 0.6132, 0.0915, 0.5654], ["O", 0.6232, 0.5875, 0.6544], ["O", 0.5664, 0.6139, 0.5403], ["O", 0.435, 0.613, 0.718], ["Ti", 0.5074, 0.0864, 0.3217], ["O", 0.1827, 0.627, 0.6739], ["Hf", 0.4899, 0.6056, 0.3717], ["O", 0.0934, 0.3575, 0.8099], ["O", 0.8494, 0.4809, 0.7394], ["O", 0.7467, 0.3862, 0.5201], ["Ti", 0.7605, 0.6944, 0.8568], ["O", 0.7592, 0.4641, 0.6435], ["Hf", 0.222, 0.5373, 0.7505], ["O", 0.0027, 0.3547, 0.3313], ["Hf", 0.9678, 0.5105, 0.6561], ["O", 0.8216, 0.3098, 0.8109], ["O", 0.934, 0.1254, 0.6707], ["O", 0.3481, 0.4497, 0.6164], ["Hf", 0.021, 0.7998, 0.5196], ["O", 0.5686, 0.8297, 0.8697], ["O", 0.9017, 0.8708, 0.8733], ["Hf", 0.4061, 0.8871, 0.5616], ["O", 0.7926, 0.6622, 0.4807], ["O", 0.6102, 0.8745, 0.6746], ["Hf", 0.0208, 0.9218, 0.7965], ["O", 0.9969, 0.7048, 0.6789], ["Hf", 0.5548, 0.217, 0.5115], ["O", 0.305, 0.5993, 0.8452], ["O", 0.1336, 0.5484, 0.4546], ["O", 0.3642, 0.4828, 0.4426], ["O", 0.1477, 0.722, 0.3013], ["O", 0.3983, 0.906, 0.3655], ["Hf", 0.3411, 0.2759, 0.3826], ["O", 0.0258, 0.3813, 0.701], ["Hf", 0.5111, 0.4081, 0.8549], ["O", 0.1427, 0.217, 0.409], ["Ti", 0.9016, 0.5041, 0.8287], ["O", 0.6713, 0.283, 0.3098], ["Hf", 0.822, 0.6132, 0.3957], ["O", 0.7437, 0.5026, 0.8647], ["Hf", 0.4406, 0.4136, 0.702], ["Hf", 0.3801, 0.0683, 0.8453], ["O", 0.61, 0.4567, 0.759], ["O", 0.3868, 0.1527, 0.3344], ["Hf", 0.7163, 0.5435, 0.5702], ["O", 0.6813, 0.066, 0.3404], ["H", 0.9453, 0.8082, 0.3068], ["H", 0.6483, 0.3573, 0.3102], ["H", 0.0523, 0.6963, 0.2911], ["H", 0.5926, 0.7809, 0.2652], ["H", 0.5115, 0.8666, 0.888], ["H", 0.1525, 0.0774, 0.9001], ["H", 0.2963, 0.516, 0.8678], ["H", 0.5465, 0.7386, 0.8881]]}, "definitions": "The barrier for holes is the channel's valence edge less the insulator's, and that for electrons is the insulator's conduction edge less the channel's. By our own rule, the glass's valence edge passes over one filled level for every 20 anions, which in oxides usually puts it 0.2 to 0.7 eV under the highest, and with nitrogen can put it further. Its conduction edge passes over up to as many empty levels that are spread over fewer than ten atoms.", "run_times": ["r²SCAN and HSE06 on the channel in our DFT code, 2 runs (3 to 12 atoms): 8 to 30 s each on 16 vCPUs (AMD EPYC, Intel Xeon).", "melt, quench and vibrations of the glass with PET-MAD, 6 runs (99 atoms): 1,401 to 1,451 s each on 4 vCPUs (AMD EPYC).", "r²SCAN relaxation of the glass in our DFT code, 6 runs (99 atoms): 182 to 562 s each on 16 vCPUs (AMD EPYC).", "levels of the glass in our DFT code, once with HSE06 and twice with dielectric-dependent PBE0, 6 runs (99 atoms): 435 to 839 s each on 16 vCPUs (AMD EPYC, Intel Xeon).", "melt and quench of the film with PET-MAD, 16 runs (123 atoms): 1,902 to 2,553 s each on 4 vCPUs (AMD EPYC).", "relaxation of the sheet on the film with PET-MAD and D3, 16 runs (159 atoms): 427 to 635 s each on 4 vCPUs (AMD EPYC).", "r²SCAN+rVV10 relaxation of the stack in our DFT code, 16 runs (159 atoms): 98 to 175 s each on 16 vCPUs (AMD EPYC, Intel Xeon)."]}